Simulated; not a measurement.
{"material": "amorphous SiO₂/largely crystalline HfO₂ with an oxide layer of 50% Ca and 50% Nb, at 3.6×10¹⁴ cations/cm²", "family": "thinner and thicker dipole layers between amorphous silica and largely crystalline hafnia", "design": {"dopant": "Ca", "codopant": "Nb", "share": 50, "cations": 4}, "added_cations_1e14_per_cm2": {"Ca": 1.81, "Nb": 1.81}, "method": "Learned potentials made this structure. NEP89 quenched the two films, and PET-MAD relaxed them, and then, with every mass set to 25 u, melted the middle of the stack at 5000 K, held it at 3200 K for 4.5 ps, cooled it to 1400 K in 9 ps and then to 100 K, and relaxed it. r²SCAN at 500 eV (PAW, Γ point, dipole correction) then relaxed it for up to 12 steps, towards 0.12 eV/Å. Atoms tagged 0 stayed where the potentials put them, and those tagged 2 moved as one body. The undoped stacks' and crystalline oxides' values were calculated beforehand in the DFT code, with the same PAW files. A threshold shift is the vacuum step of a blank, which is the same stack with a layer of HfO₂, less this stack's. The blank's layer has as many cations as this one. What HSE06 adds to the blank is taken from a blank with eight. No cell was tested for whether bonds still join the silica to the hafnia.", "check_against_measurements": "At this dose the method failed its check. With La, Al and Y, mean shifts from the blank were 0.165 V off, where predicting no shift gives 0.166, though the three came out in the measured order. From the stack with no layer, which wasn't the check's zero, they were 0.05 V off. The measured values were interpolated or scaled from other doses, and the other elements and quantities are unchecked at this one. No measured shift was compared for Ca. No measured shift was compared for Nb.", "limits": "There is no silicon channel, gate metal or fixed charge, and the layer was put at the interface by hand. The potentials have no explicit long-range electrostatics. PET-MAD's energies favour large dipoles more than r²SCAN's do, so it probably exaggerates differences between layers. The slab's free faces can set its gap. The melt's height is fixed by an assumed volume for each oxide, which the added thickness mostly repeats.", "note": "This is one small glass. Its step scatters from glass to glass by 0.6 to 1.2 V, depending on the layer, so only the mean of many is a prediction. A state's shares are as the DFT code divides it among the atoms, and another division would give other shares.", "zero_of_the_shifts": "The blank only adds HfO₂ to HfO₂, which should shift nothing, yet its vacuum step lies 0.21 ± 0.05 V from that of the stack with no layer, for an unknown cause. So the zero of these shifts is unsure by about that much, and those from the blank were mostly more negative than the measured ones.", "threshold_shift_of_all_cells_V": {"mean": -0.224, "standard_error": 0.067, "cells": 128, "mean_from_the_stack_with_no_layer": -0.011}, "r2SCAN": {"vacuum_step_hafnia_less_silica_eV": -1.556, "slab_gap_eV": 3.591, "highest_filled_state_shares": {"Si": 0.03, "O": 0.95, "Hf": 0.0, "Nb": 0.01, "Ca": 0.0}, "lowest_empty_state_shares": {"Si": 0.01, "O": 0.34, "Hf": 0.03, "Nb": 0.62, "Ca": 0.0}, "threshold_shift_V": 0.953, "largest_force_left_eV_per_angstrom": 0.076, "dopants": {"Ca": {"effective_coordination_number": 4.14, "oxygen_bond_angstrom": 2.291, "share_of_its_oxygens_on_Si": 0.12, "share_of_its_oxygens_on_Hf": 0.88}, "Nb": {"effective_coordination_number": 3.99, "oxygen_bond_angstrom": 1.859, "share_of_its_oxygens_on_Si": 0.29, "share_of_its_oxygens_on_Hf": 0.57}}, "Si_O_Si_bridges": 47, "oxygens_on_one_Si": 3, "O_O_bonds": 0}, "structure_from_the_learned_potentials": {"cell_angstrom": [10.5, 10.5, 28.0], "elements": "Si Si O O O O O Si O O Si O O O Si O O O Si O O Si Si O O O O Si O O O O Si O Si O Si O Si O O O O O Si O Si Si Si O O Si Si O O O O O O Si O O O O O Si O Si Si O Si O O O O Hf O Hf Hf Hf O O O O O O Hf Hf Hf O O O Hf Hf Hf O O O O O Hf O O O O Hf Hf O O Hf O Hf O O O Hf Hf O O O Hf Hf O O Hf O Hf Hf O Hf O Hf O O O O O O O O O O O O Nb Ca O Ca O O O O O Nb O", "tags": "00011101010000001100100100011011000111101101111110000000010110110001011022212212211211211212211211212222111122221212121212111122212211111111222211111111111", "positions_angstrom": [[7.484, 8.54, 6.25], [7.099, 0.85, 6.239], [1.597, 6.34, 5.908], [5.524, 0.334, 11.948], [5.594, 4.452, 12.149], [8.28, 10.088, 11.313], [4.735, 9.194, 8.917], [1.471, 7.863, 11.075], [6.748, 2.186, 5.372], [0.276, 0.535, 10.953], [2.865, 2.581, 6.375], [6.34, 3.605, 7.483], [8.898, 7.745, 6.297], [1.711, 3.65, 5.938], [1.023, 4.974, 6.549], [5.766, 0.5, 7.138], [2.976, 4.987, 12.579], [8.176, 4.642, 11.977], [5.43, 6.338, 6.014], [4.28, 2.982, 5.735], [7.026, 2.382, 11.03], [6.027, 9.98, 8.389], [9.657, 0.68, 8.069], [9.953, 2.869, 11.51], [5.428, 6.012, 7.629], [2.886, 7.628, 7.865], [1.308, 4.886, 8.151], [4.063, 4.015, 11.878], [1.549, 6.463, 10.27], [9.919, 5.189, 6.358], [6.63, 0.303, 9.645], [1.476, 5.861, 14.729], [6.574, 5.019, 8.266], [10.076, 2.051, 8.863], [5.82, 3.424, 5.942], [1.648, 2.737, 10.223], [6.994, 0.708, 11.256], [3.935, 2.514, 12.48], [1.704, 5.814, 13.153], [6.456, 7.503, 5.584], [3.751, 1.245, 10.209], [9.937, 5.026, 10.058], [7.07, 8.876, 7.798], [1.761, 7.38, 12.609], [6.866, 3.978, 11.246], [6.636, 4.74, 9.831], [9.717, 4.468, 11.55], [4.098, 1.04, 11.79], [9.7, 9.843, 10.63], [3.097, 2.569, 7.974], [2.08, 8.963, 5.778], [1.762, 10.338, 6.609], [2.645, 7.499, 6.26], [8.332, 1.097, 7.259], [2.472, 10.2, 8.053], [7.482, 9.965, 5.438], [10.321, 6.966, 8.308], [2.532, 8.8, 10.297], [4.007, 6.961, 5.571], [0.548, 5.828, 9.207], [0.16, 0.64, 13.992], [2.395, 1.121, 5.854], [9.507, 9.899, 9.032], [3.871, 3.891, 10.249], [0.201, 0.15, 6.938], [9.241, 6.435, 7.187], [7.943, 5.784, 7.878], [0.228, 2.036, 10.365], [3.154, 8.936, 8.786], [10.465, 8.49, 11.116], [3.117, 2.61, 9.572], [5.884, 4.93, 5.286], [5.619, 4.172, 20.698], [5.621, 7.672, 20.691], [8.146, 0.678, 20.892], [0.036, 7.683, 18.631], [8.143, 7.676, 20.889], [4.362, 0.672, 22.275], [5.554, 0.678, 18.619], [9.612, 4.174, 22.287], [2.892, 7.669, 20.882], [4.277, 9.639, 18.321], [4.193, 5.906, 18.804], [0.372, 0.685, 20.693], [1.328, 4.185, 16.989], [1.506, 5.896, 19.017], [4.364, 4.17, 22.28], [8.075, 2.448, 17.342], [2.616, 9.209, 17.258], [5.652, 2.424, 22.655], [9.24, 4.117, 17.099], [0.368, 4.172, 20.704], [9.612, 7.675, 22.276], [8.067, 5.951, 17.11], [0.068, 4.186, 18.628], [3.213, 2.418, 22.709], [1.528, 9.327, 19.01], [9.494, 2.386, 18.858], [0.404, 9.427, 22.638], [2.361, 9.511, 15.197], [1.78, 9.423, 21.171], [0.37, 7.671, 20.693], [2.896, 0.675, 20.884], [3.213, 9.42, 22.696], [9.446, 5.949, 18.735], [0.166, 0.682, 18.571], [5.391, 4.206, 18.484], [6.753, 4.184, 17.041], [8.462, 5.93, 22.708], [9.616, 0.676, 22.278], [5.623, 0.682, 20.696], [1.776, 2.422, 21.183], [1.323, 7.599, 17.025], [5.652, 9.423, 22.642], [4.27, 2.204, 18.307], [7.028, 5.924, 21.18], [2.627, 2.592, 17.199], [8.144, 4.175, 20.901], [3.876, 4.258, 16.959], [3.214, 5.925, 22.706], [5.396, 7.627, 18.494], [7.031, 9.427, 21.179], [1.539, 2.509, 18.994], [0.256, 5.107, 12.637], [8.058, 9.452, 17.304], [6.75, 2.461, 19.038], [4.361, 7.669, 22.27], [1.776, 5.919, 21.183], [8.465, 9.426, 22.707], [2.735, 5.902, 17.361], [0.402, 5.927, 22.654], [7.028, 2.426, 21.185], [1.736, 0.653, 17.193], [9.485, 9.487, 18.852], [6.757, 9.407, 19.026], [6.774, 0.705, 17.043], [6.687, 5.926, 18.991], [2.947, 0.225, 12.638], [9.252, 7.813, 17.049], [7.677, 1.026, 13.033], [8.464, 2.425, 22.714], [5.652, 5.924, 22.647], [0.404, 2.422, 22.657], [2.892, 4.171, 20.898], [8.74, 0.763, 14.445], [10.303, 7.618, 15.093], [2.603, 2.032, 15.15], [10.146, 4.265, 15.05], [8.362, 9.583, 15.168], [6.751, 7.688, 17.044], [8.519, 2.434, 15.25], [8.851, 5.978, 15.294], [9.349, 0.685, 16.989], [2.024, 0.538, 14.262], [3.874, 7.565, 16.991]]}, "structure_after_r2SCAN": {"cell_angstrom": [10.5, 10.5, 28.0], "elements": "Si Si O O O O O Si O O Si O O O Si O O O Si O O Si Si O O O O Si O O O O Si O Si O Si O Si O O O O O Si O Si Si Si O O Si Si O O O O O O Si O O O O O Si O Si Si O Si O O O O Hf O Hf Hf Hf O O O O O O Hf Hf Hf O O O Hf Hf Hf O O O O O Hf O O O O Hf Hf O O Hf O Hf O O O Hf Hf O O O Hf Hf O O Hf O Hf Hf O Hf O Hf O O O O O O O O O O O O Nb Ca O Ca O O O O O Nb O", "tags": "00011101010000001100100100011011000111101101111110000000010110110001011022212212211211211212211211212222111122221212121212111122212211111111222211111111111", "positions_angstrom": [[7.484, 8.54, 6.25], [7.099, 0.85, 6.239], [1.597, 6.34, 5.908], [5.468, 0.279, 11.891], [5.589, 4.459, 12.15], [8.272, 10.065, 11.306], [4.735, 9.194, 8.917], [1.483, 7.853, 11.079], [6.748, 2.186, 5.372], [0.268, 0.544, 10.955], [2.865, 2.581, 6.375], [6.34, 3.605, 7.483], [8.898, 7.745, 6.297], [1.711, 3.65, 5.938], [1.023, 4.974, 6.549], [5.766, 0.5, 7.138], [2.952, 4.948, 12.593], [8.178, 4.619, 11.982], [5.43, 6.338, 6.014], [4.28, 2.982, 5.735], [6.982, 2.387, 10.99], [6.027, 9.98, 8.389], [9.657, 0.68, 8.069], [9.985, 2.887, 11.52], [5.428, 6.012, 7.629], [2.886, 7.628, 7.865], [1.308, 4.886, 8.151], [4.064, 4.005, 11.878], [1.553, 6.459, 10.268], [9.919, 5.189, 6.358], [6.646, 0.299, 9.63], [1.544, 5.854, 14.776], [6.574, 5.019, 8.266], [10.076, 2.051, 8.863], [5.82, 3.424, 5.942], [1.657, 2.739, 10.23], [6.96, 0.697, 11.248], [3.954, 2.492, 12.453], [1.714, 5.811, 13.189], [6.456, 7.503, 5.584], [3.763, 1.258, 10.157], [9.941, 5.04, 10.067], [7.07, 8.876, 7.798], [1.771, 7.358, 12.609], [6.852, 3.977, 11.239], [6.64, 4.756, 9.833], [9.723, 4.48, 11.551], [4.066, 1.026, 11.739], [9.698, 9.844, 10.634], [3.097, 2.569, 7.974], [2.08, 8.963, 5.778], [1.762, 10.338, 6.609], [2.645, 7.499, 6.26], [8.332, 1.097, 7.259], [2.472, 10.2, 8.053], [7.482, 9.965, 5.438], [10.321, 6.966, 8.308], [2.535, 8.79, 10.295], [4.007, 6.961, 5.571], [0.552, 5.832, 9.204], [-0.085, 0.667, 13.889], [2.395, 1.121, 5.854], [9.517, 9.901, 9.035], [3.87, 3.908, 10.247], [0.201, 0.15, 6.938], [9.241, 6.435, 7.187], [7.943, 5.784, 7.878], [0.235, 2.043, 10.36], [3.154, 8.936, 8.786], [10.48, 8.498, 11.134], [3.123, 2.628, 9.565], [5.884, 4.93, 5.286], [5.194, 4.196, 20.447], [5.197, 7.696, 20.44], [7.722, 0.702, 20.641], [-0.365, 7.704, 18.385], [7.719, 7.701, 20.638], [3.938, 0.696, 22.024], [5.145, 0.704, 18.375], [9.188, 4.198, 22.036], [2.468, 7.693, 20.631], [3.87, 9.668, 18.077], [3.785, 5.934, 18.484], [-0.053, 0.709, 20.442], [0.87, 4.119, 16.714], [1.096, 5.922, 18.694], [3.939, 4.194, 22.029], [7.643, 2.499, 17.116], [2.209, 9.241, 17.021], [5.228, 2.448, 22.404], [8.795, 4.174, 16.912], [-0.056, 4.196, 20.453], [9.188, 7.699, 22.025], [7.655, 5.975, 16.916], [-0.335, 4.211, 18.389], [2.788, 2.442, 22.458], [1.112, 9.364, 18.773], [9.079, 2.394, 18.598], [-0.02, 9.451, 22.387], [2.171, 9.563, 14.976], [1.356, 9.447, 20.92], [-0.054, 7.695, 20.442], [2.472, 0.699, 20.633], [2.789, 9.444, 22.445], [9.035, 5.976, 18.537], [-0.246, 0.707, 18.319], [4.945, 4.239, 18.229], [6.317, 4.203, 16.798], [8.038, 5.954, 22.457], [9.191, 0.7, 22.027], [5.199, 0.706, 20.445], [1.352, 2.446, 20.932], [0.863, 7.698, 16.733], [5.228, 9.447, 22.391], [3.862, 2.231, 18.09], [6.604, 5.949, 20.929], [2.229, 2.602, 16.973], [7.72, 4.199, 20.65], [3.438, 4.262, 16.715], [2.79, 5.949, 22.455], [4.95, 7.647, 18.234], [6.607, 9.451, 20.928], [1.127, 2.516, 18.763], [0.227, 5.142, 12.68], [7.627, 9.458, 17.091], [6.338, 2.476, 18.798], [3.937, 7.694, 22.019], [1.352, 5.943, 20.932], [8.041, 9.45, 22.456], [2.285, 5.929, 16.954], [-0.022, 5.951, 22.403], [6.604, 2.45, 20.934], [1.295, 0.676, 16.922], [9.066, 9.526, 18.599], [6.344, 9.442, 18.786], [6.369, 0.728, 16.789], [6.279, 5.955, 18.74], [2.841, 0.24, 12.502], [8.796, 7.808, 16.862], [7.561, 1.027, 12.942], [8.04, 2.449, 22.463], [5.228, 5.948, 22.396], [-0.02, 2.446, 22.406], [2.468, 4.195, 20.647], [8.543, 0.772, 14.412], [9.752, 7.736, 14.863], [2.392, 2.034, 14.953], [9.765, 4.265, 14.886], [8.094, 9.526, 14.964], [6.312, 7.721, 16.795], [8.213, 2.499, 15.07], [8.502, 5.997, 15.097], [8.933, 0.7, 16.702], [1.812, 0.569, 14.05], [3.433, 7.603, 16.74]]}, "run_times": ["melt and quench of 2 cells with the learned potential PET-MAD, 64 runs (155 atoms): 2,238 to 5,243 s each on 4 vCPUs (AMD EPYC, Intel Xeon).", "r²SCAN relaxation, 128 runs (155 atoms): 98 to 640 s each on 16 vCPUs (AMD EPYC, Intel Xeon).", "HSE06 single point, 4 runs (155 atoms): 400 to 647 s each on 16 vCPUs (AMD EPYC)."]}